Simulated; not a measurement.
{"material": "amorphous SiO₂/largely crystalline HfO₂ with an oxide layer of 75% Ca and 25% Sr", "family": "dipole layers between amorphous silica and largely crystalline hafnia", "design": {"dopant": "Sr", "codopant": "Ca", "share": 75}, "added_cations_1e14_per_cm2": {"Ca": 5.44, "Sr": 1.81}, "method": "Learned potentials made this structure. NEP89 quenched the two films, and PET-MAD relaxed them, and then, with every mass set to 25 u, melted the middle of the stack at 5000 K, held it at 3200 K for 4.5 ps, cooled it to 1400 K in 9 ps and then to 100 K, and relaxed it. r²SCAN at 500 eV (PAW, Γ point, dipole correction) then relaxed it for up to 12 steps, towards 0.12 eV/Å. Atoms tagged 0 stayed where the potentials put them, and those tagged 2 moved as one body. The undoped stacks' and crystalline oxides' values were calculated beforehand in the DFT code, with the same PAW files. A threshold shift is the vacuum step of a blank, which is the same stack with a layer of HfO₂, less this stack's.", "check_against_measurements": "This method missed its check: for six elements, differences between mean shifts were 0.32 V off, where 0.25 was allowed and predicting no change gives 0.44. That supports a large change's direction, and not its size. The other quantities are unchecked. No measured shift was compared for Ca. Measured with Sr alone, in other stacks: the most negative of five caps of unknown dose (Kirsch et al., Applied Physics Letters, 2008), whose shifts were 0.25 to 0.6 V in size (Sivasubramani et al., VLSI Symposium 2007).", "limits": "There is no silicon channel, gate metal or fixed charge, and the layer was put at the interface by hand. The potentials have no explicit long-range electrostatics. PET-MAD's energies favour large dipoles more than r²SCAN's do, so it probably exaggerates differences between layers. The slab's free faces can set its gap. The melt's height is fixed by an assumed volume for each oxide, which the added thickness mostly repeats.", "note": "This is one small glass. Its step scatters from glass to glass by 0.6 to 1.2 V, depending on the layer, so only the mean of many is a prediction. A state's shares are as the DFT code divides it among the atoms, and another division would give other shares.", "zero_of_the_shifts": "The blank only adds HfO₂ to HfO₂, which should shift nothing, yet its vacuum step lies 0.26 ± 0.05 V from that of the stack with no layer, for an unknown cause. So the zero of these shifts is unsure by about that much, and those from the blank were mostly more negative than the measured ones.", "threshold_shift_of_all_cells_V": {"mean": -0.994, "standard_error": 0.088, "cells": 128, "mean_from_the_stack_with_no_layer": -0.729}, "r2SCAN": {"vacuum_step_hafnia_less_silica_eV": 0.697, "slab_gap_eV": 2.249, "highest_filled_state_shares": {"O": 0.95, "Si": 0.0, "Hf": 0.05, "Ca": 0.0, "Sr": 0.0}, "lowest_empty_state_shares": {"O": 0.51, "Si": 0.48, "Hf": 0.0, "Ca": 0.0, "Sr": 0.0}, "threshold_shift_V": -1.445, "largest_force_left_eV_per_angstrom": 0.074, "dopants": {"Ca": {"effective_coordination_number": 4.5, "oxygen_bond_angstrom": 2.308, "share_of_its_oxygens_on_Si": 0.5, "share_of_its_oxygens_on_Hf": 0.59}, "Sr": {"effective_coordination_number": 4.8, "oxygen_bond_angstrom": 2.5, "share_of_its_oxygens_on_Si": 0.73, "share_of_its_oxygens_on_Hf": 0.36}}, "Si_O_Si_bridges": 42, "oxygens_on_one_Si": 11, "O_O_bonds": 0}, "structure_from_the_learned_potentials": {"cell_angstrom": [10.5, 10.5, 28.0], "elements": "O Si Si O Si Si O O O O O O O O Si Si O Si O O Si O Si O O O O O O O O O Si Si Si Si O Si O O O O O O O O O Si Si Si O O Si O Si Si Si O O Si O Si O O O O O O O O Si O O O O Hf O Hf Hf O O Hf O O Hf O O O O O O O O O Hf O O O O Hf Hf O Hf Hf Hf O O Hf O Hf O O Hf Hf Hf O Hf O Hf Hf O Hf O O O O O O O O O O O O Hf O O Hf O O Hf Hf O O O O Ca O Ca Ca Ca O O O O Ca Sr O Sr Ca", "tags": "0011110101001001111010101000011110000011100111111000010001011110000010012121122121112112222211121212122112222122222112121111111221211112222112121111111111111111", "positions_angstrom": [[3.792, 8.636, 7.486], [7.759, 6.128, 5.753], [9.081, 0.915, 8.823], [2.682, 2.584, 12.36], [10.473, 8.756, 8.763], [1.288, 8.7, 11.733], [2.529, 9.743, 5.557], [4.143, 5.012, 9.613], [0.84, 8.974, 7.36], [9.774, 7.298, 8.886], [9.82, 1.981, 7.889], [0.315, 0.647, 5.869], [0.479, 7.503, 12.398], [5.934, 2.507, 5.463], [5.158, 8.145, 8.227], [5.931, 0.738, 11.874], [8.32, 3.413, 11.456], [3.148, 1.192, 8.906], [5.249, 2.188, 12.289], [5.305, 6.587, 7.845], [9.5, 3.037, 14.441], [7.894, 6.068, 7.364], [2.016, 3.271, 11.007], [7.062, 10.428, 5.417], [6.226, 0.837, 10.211], [6.581, 5.103, 5.305], [7.075, 1.338, 7.615], [5.059, 8.904, 5.18], [7.426, 7.683, 5.344], [5.002, 8.436, 9.815], [1.492, 9.891, 12.81], [6.655, 3.21, 9.39], [7.35, 4.287, 10.431], [0.003, 4.905, 5.892], [1.467, 10.311, 6.642], [2.9, 5.617, 5.686], [6.392, 8.9, 7.485], [5.436, 4.038, 5.77], [4.766, 10.05, 11.941], [2.035, 4.832, 11.238], [9.041, 1.193, 10.373], [0.161, 3.307, 5.739], [8.515, 2.015, 5.566], [6.509, 5.327, 11.224], [0.676, 9.072, 10.188], [2.902, 8.235, 11.375], [2.662, 2.499, 9.717], [9.476, 2.305, 11.529], [6.042, 1.786, 8.909], [7.073, 1.446, 5.996], [10.377, 5.223, 7.491], [4.625, 1.343, 8.194], [3.629, 8.592, 5.85], [8.659, 5.021, 9.611], [6.535, 8.962, 5.846], [9.963, 1.967, 6.269], [4.356, 5.309, 8.11], [4.298, 4.478, 13.537], [9.2, 5.596, 5.171], [4.115, 2.917, 13.206], [3.187, 10.417, 9.89], [3.977, 9.311, 10.75], [9.246, 9.881, 8.512], [1.372, 5.433, 5.218], [4.016, 4.548, 5.099], [2.956, 5.472, 7.312], [5.168, 4.098, 7.386], [2.117, 0.875, 7.716], [9.567, 4.559, 13.874], [3.246, 7.139, 5.278], [9.157, 5.873, 8.344], [7.128, 0.344, 12.795], [4.271, 7.364, 22.901], [0.747, 3.707, 19.22], [0.774, 10.178, 22.856], [6.068, 10.456, 18.75], [6.44, 4.105, 16.952], [0.773, 3.558, 21.366], [4.274, 8.81, 21.379], [9.524, 3.798, 17.265], [6.025, 4.973, 20.884], [2.449, 4.955, 18.764], [2.975, 6.541, 17.682], [1.151, 7.159, 15.583], [4.272, 3.557, 21.368], [7.722, 1.096, 18.891], [9.482, 1.22, 17.134], [6.025, 10.223, 20.894], [0.772, 4.924, 22.841], [7.771, 10.177, 22.855], [7.775, 4.925, 22.841], [2.523, 4.972, 20.885], [7.76, 3.728, 19.198], [6.247, 9.141, 17.228], [2.426, 10.378, 18.703], [7.77, 2.12, 22.897], [0.394, 2.69, 15.227], [7.77, 7.364, 22.9], [5.766, 6.645, 17.564], [6.022, 6.22, 22.471], [7.805, 7.708, 17.555], [4.271, 2.118, 22.899], [0.773, 8.812, 21.381], [0.683, 2.486, 17.373], [7.821, 2.559, 17.309], [2.524, 2.443, 21.084], [9.523, 7.697, 21.089], [7.773, 8.811, 21.38], [9.522, 10.224, 20.899], [6.141, 5.007, 18.719], [6.022, 7.697, 21.088], [2.522, 10.224, 20.897], [9.522, 6.218, 22.471], [9.521, 0.976, 22.48], [2.522, 6.219, 22.471], [0.781, 9.03, 19.24], [9.532, 5.132, 18.761], [0.773, 2.12, 22.896], [9.498, 10.431, 18.733], [6.022, 0.972, 22.478], [9.543, 6.488, 17.191], [0.788, 7.673, 17.572], [7.607, 7.406, 15.515], [2.196, 3.917, 17.066], [0.774, 6.238, 18.992], [4.222, 0.936, 18.449], [4.281, 9.92, 15.695], [9.522, 2.445, 21.086], [4.277, 10.176, 22.853], [4.164, 7.153, 15.305], [4.274, 4.923, 22.841], [4.282, 8.992, 19.159], [2.192, 1.116, 16.779], [0.782, 1.058, 18.927], [4.35, 8.094, 17.142], [9.524, 4.972, 20.884], [6.021, 2.444, 21.085], [7.772, 3.559, 21.366], [2.523, 7.698, 21.089], [4.307, 4.164, 19.202], [4.194, 1.223, 16.366], [2.523, 0.974, 22.479], [7.787, 9.063, 19.256], [0.773, 7.364, 22.9], [9.536, 8.98, 17.283], [3.79, 2.098, 14.569], [9.608, 6.563, 14.933], [9.742, 1.945, 13.08], [1.542, 1.324, 13.949], [6.039, 5.775, 15.342], [2.655, 5.446, 15.492], [6.208, 1.277, 16.8], [2.381, 9.002, 17.184], [7.81, 6.264, 19.004], [0.4, 2.871, 10.98], [4.267, 5.81, 11.519], [10.254, 5.447, 11.636], [8.163, 2.538, 15.18], [7.321, 10.304, 15.095], [2.572, 8.683, 14.67]]}, "structure_after_r2SCAN": {"cell_angstrom": [10.5, 10.5, 28.0], "elements": "O Si Si O Si Si O O O O O O O O Si Si O Si O O Si O Si O O O O O O O O O Si Si Si Si O Si O O O O O O O O O Si Si Si O O Si O Si Si Si O O Si O Si O O O O O O O O Si O O O O Hf O Hf Hf O O Hf O O Hf O O O O O O O O O Hf O O O O Hf Hf O Hf Hf Hf O O Hf O Hf O O Hf Hf Hf O Hf O Hf Hf O Hf O O O O O O O O O O O O Hf O O Hf O O Hf Hf O O O O Ca O Ca Ca Ca O O O O Ca Sr O Sr Ca", "tags": "0011110101001001111010101000011110000011100111111000010001011110000010012121122121112112222211121212122112222122222112121111111221211112222112121111111111111111", "positions_angstrom": [[3.792, 8.636, 7.486], [7.759, 6.128, 5.753], [8.995, 0.887, 8.733], [2.757, 2.462, 12.208], [10.421, 8.772, 8.721], [1.226, 8.652, 11.631], [2.529, 9.743, 5.557], [4.167, 5.026, 9.615], [0.84, 8.974, 7.36], [9.759, 7.298, 8.87], [9.82, 1.981, 7.889], [0.315, 0.647, 5.869], [0.375, 7.454, 12.228], [5.934, 2.507, 5.463], [5.158, 8.145, 8.227], [6.001, 0.599, 11.746], [8.382, 3.324, 11.363], [3.152, 1.195, 8.893], [5.359, 2.095, 12.006], [5.305, 6.587, 7.845], [9.683, 2.903, 14.192], [7.894, 6.068, 7.364], [2.059, 3.245, 10.938], [7.062, 10.428, 5.417], [6.294, 0.658, 10.082], [6.581, 5.103, 5.305], [7.075, 1.338, 7.615], [5.059, 8.904, 5.18], [7.426, 7.683, 5.344], [4.992, 8.427, 9.801], [1.506, 9.784, 12.723], [6.634, 3.152, 9.402], [7.369, 4.217, 10.43], [0.003, 4.905, 5.892], [1.467, 10.311, 6.642], [2.9, 5.617, 5.686], [6.392, 8.9, 7.485], [5.436, 4.038, 5.77], [4.767, 9.982, 11.902], [2.098, 4.792, 11.257], [9.076, 1.113, 10.281], [0.161, 3.307, 5.739], [8.515, 2.015, 5.566], [6.547, 5.256, 11.243], [0.63, 9.126, 10.121], [2.848, 8.182, 11.265], [2.72, 2.554, 9.615], [9.564, 2.234, 11.383], [6.036, 1.736, 8.916], [7.073, 1.446, 5.996], [10.377, 5.223, 7.491], [4.625, 1.343, 8.194], [3.629, 8.592, 5.85], [8.633, 4.983, 9.564], [6.535, 8.962, 5.846], [9.963, 1.967, 6.269], [4.356, 5.309, 8.11], [4.421, 4.318, 13.325], [9.2, 5.596, 5.171], [4.233, 2.769, 12.971], [3.181, 10.432, 9.886], [3.936, 9.282, 10.722], [9.185, 9.856, 8.383], [1.372, 5.433, 5.218], [4.016, 4.548, 5.099], [2.956, 5.472, 7.312], [5.168, 4.098, 7.386], [2.117, 0.875, 7.716], [9.701, 4.421, 13.613], [3.246, 7.139, 5.278], [9.157, 5.873, 8.344], [7.224, 0.18, 12.601], [4.509, 7.021, 22.475], [1.0, 3.397, 18.807], [1.011, 9.836, 22.43], [6.306, 10.15, 18.357], [6.645, 3.796, 16.555], [1.011, 3.216, 20.94], [4.511, 8.467, 20.953], [9.746, 3.492, 16.919], [6.263, 4.631, 20.459], [2.705, 4.644, 18.352], [3.236, 6.228, 17.262], [1.399, 6.899, 15.178], [4.51, 3.215, 20.943], [7.976, 0.771, 18.517], [9.716, 0.921, 16.718], [6.263, 9.881, 20.469], [1.01, 4.581, 22.415], [8.008, 9.835, 22.43], [8.013, 4.582, 22.416], [2.761, 4.63, 20.46], [7.967, 3.417, 18.788], [6.482, 8.836, 16.84], [2.65, 10.048, 18.31], [8.008, 1.777, 22.471], [0.606, 2.608, 14.922], [8.008, 7.022, 22.474], [6.008, 6.336, 17.133], [6.26, 5.877, 22.045], [8.027, 7.394, 17.165], [4.508, 1.775, 22.474], [1.011, 8.469, 20.956], [0.916, 2.209, 17.026], [8.04, 2.264, 16.961], [2.761, 2.101, 20.658], [9.761, 7.354, 20.664], [8.01, 8.468, 20.954], [9.759, 9.881, 20.474], [6.363, 4.7, 18.311], [6.26, 7.354, 20.662], [2.76, 9.882, 20.471], [9.76, 5.876, 22.046], [9.759, 0.634, 22.054], [2.76, 5.877, 22.045], [1.006, 8.704, 18.808], [9.764, 4.846, 18.363], [1.01, 1.778, 22.47], [9.734, 10.113, 18.311], [6.26, 0.63, 22.052], [9.765, 6.199, 16.773], [1.019, 7.364, 17.164], [7.802, 7.186, 15.103], [2.472, 3.589, 16.675], [1.019, 5.922, 18.562], [4.419, 0.628, 18.089], [4.536, 9.682, 15.34], [9.759, 2.102, 20.66], [4.514, 9.833, 22.427], [4.393, 6.905, 14.86], [4.511, 4.581, 22.416], [4.519, 8.665, 18.728], [2.382, 0.81, 16.306], [1.024, 0.737, 18.524], [4.602, 7.791, 16.737], [9.761, 4.63, 20.458], [6.258, 2.102, 20.659], [8.009, 3.216, 20.941], [2.761, 7.356, 20.663], [4.546, 3.839, 18.778], [4.434, 0.96, 16.043], [2.76, 0.632, 22.053], [8.034, 8.738, 18.825], [1.01, 7.022, 22.474], [9.765, 8.686, 16.828], [4.025, 1.899, 14.298], [9.83, 6.511, 14.513], [9.908, 1.788, 12.87], [1.774, 1.128, 13.905], [6.286, 5.478, 14.926], [2.872, 5.181, 15.12], [6.44, 0.96, 16.473], [2.622, 8.692, 16.771], [8.036, 5.952, 18.599], [0.443, 2.87, 10.781], [4.322, 5.802, 11.542], [10.303, 5.358, 11.46], [8.344, 2.358, 14.869], [7.574, 9.945, 14.816], [2.797, 8.496, 14.385]]}, "run_times": ["melt and quench of 2 cells with the learned potential PET-MAD, 64 runs (160 atoms): 1,913 to 5,039 s each on 4 vCPUs (AMD EPYC, Intel Xeon).", "r²SCAN relaxation, 128 runs (160 atoms): 140 to 830 s each on 16 vCPUs (AMD EPYC, Intel Xeon).", "HSE06 single point, 4 runs (160 atoms): 437 to 638 s each on 16 vCPUs (AMD EPYC)."]}